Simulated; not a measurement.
{"series": "Loss of I from TiI3Z as a radical, in the gas", "what_changes": "the ligand Z, which stays", "about": "These values are gathered from the members' own records, and the series may have further members that aren't given here. A pair of members is compared in the methods that have both. The methods disagree on it if two put it in opposite orders, each by more than any stated margin, and it's otherwise too close to tell if one is within that margin. Signs are counted likewise. A percentage is null where the mean size is within the margin. Agreement between methods doesn't show that they're right.", "quantities": [{"quantity": "the reaction's enthalpy at 298 K, in kJ/mol", "methods_and_checks": ["Single points, in Gaussian bases, on PBE0-D3(BJ) structures, with shared vibrational and spin–orbit terms. CCSD(T) is in a triple-zeta basis, with MP2's correction to quadruple zeta. A member may never have been made. The check that follows covers only the members that are marked as within it. On 30 measured transition metals' bond enthalpies (nearly all to F, Cl or methyl, and none of them to Zr or Hf), ωB97M-V is off by a mean of 18 kJ/mol (4.8%), and passes the marks that were set beforehand."], "members": [{"member": "TiCpI3 (Z = Cp)", "note": "It's within the check. ωB97M-V's reaction energy is 55 kJ/mol below CCSD(T)'s 261 (both electronic), so the main value is unsure.", "ωB97M-V": 173.4, "PBE0-D3(BJ)": 208.0, "r²SCAN-D4": 229.1, "ωB97M(2)": 237.2, "CCSD(T)": 228.0}, {"member": "Ti(MeCp)I3 (Z = MeCp, methylcyclopentadienyl)", "note": "It's within the check. ωB97M-V's reaction energy is 54 kJ/mol below CCSD(T)'s 265 (both electronic), so the main value is unsure.", "ωB97M-V": 177.9, "PBE0-D3(BJ)": 212.1, "r²SCAN-D4": 232.2, "ωB97M(2)": 241.5, "CCSD(T)": 232.1}, {"member": "Ti(C5Me5)I3 (Z = C5Me5, pentamethylcyclopentadienyl)", "note": "It's within the check. Without the double hybrid the functionals' values of the reaction energy still span 50 kJ/mol, and no CCSD(T) decides between them.", "ωB97M-V": 189.3, "PBE0-D3(BJ)": 219.6, "r²SCAN-D4": 239.0, "ωB97M(2)": 252.9}, {"member": "TiI4 (Z = I)", "note": "It's within the check. ωB97M-V's reaction energy is 59 kJ/mol below CCSD(T)'s 280 (both electronic), so the main value is unsure.", "ωB97M-V": 189.7, "PBE0-D3(BJ)": 229.2, "r²SCAN-D4": 257.4, "ωB97M(2)": 263.1, "CCSD(T)": 249.1}], "agreement": {"margin": 4.0, "all methods": {"on_each_member's_sign": {"agree": 4, "disagree": 0}, "on_each_pair's_order": {"agree": 4, "disagree": 0, "too_close_to_tell": 2}}, "PBE0-D3(BJ) against ωB97M-V": {"on_each_member's_sign": {"agree": 4, "disagree": 0}, "on_each_pair's_order": {"agree": 5, "disagree": 0, "too_close_to_tell": 1}, "mean_difference": 34.6, "mean_absolute_difference_as_percent_of_the_mean_size": 19.0, "mean_absolute_difference_in_changes_between_members_as_percent_of_their_mean_size": 46.4}, "r²SCAN-D4 against ωB97M-V": {"on_each_member's_sign": {"agree": 4, "disagree": 0}, "on_each_pair's_order": {"agree": 4, "disagree": 0, "too_close_to_tell": 2}, "mean_difference": 56.8, "mean_absolute_difference_as_percent_of_the_mean_size": 31.1, "mean_absolute_difference_in_changes_between_members_as_percent_of_their_mean_size": 91.9}, "ωB97M(2) against ωB97M-V": {"on_each_member's_sign": {"agree": 4, "disagree": 0}, "on_each_pair's_order": {"agree": 5, "disagree": 0, "too_close_to_tell": 1}, "mean_difference": 66.1, "mean_absolute_difference_as_percent_of_the_mean_size": 36.2, "mean_absolute_difference_in_changes_between_members_as_percent_of_their_mean_size": 49.1}, "CCSD(T) against ωB97M-V": {"on_each_member's_sign": {"agree": 3, "disagree": 0}, "on_each_pair's_order": {"agree": 3, "disagree": 0}, "mean_difference": 56.1, "mean_absolute_difference_as_percent_of_the_mean_size": 31.1, "mean_absolute_difference_in_changes_between_members_as_percent_of_their_mean_size": 31.9}}}, {"quantity": "the length of the bond that breaks, in Å", "methods_and_checks": ["Relaxed in PBE0-D3(BJ), in the DFT code. On 33 measured gas-phase bond lengths, PBE0-D3(BJ) is off by a mean of 0.009 Å (0.5%), and passes the marks that were set beforehand."], "members": [{"member": "TiCpI3 (Z = Cp)", "PBE0-D3(BJ)": 2.591}, {"member": "Ti(MeCp)I3 (Z = MeCp, methylcyclopentadienyl)", "PBE0-D3(BJ)": 2.597}, {"member": "Ti(C5Me5)I3 (Z = C5Me5, pentamethylcyclopentadienyl)", "PBE0-D3(BJ)": 2.602}, {"member": "TiI4 (Z = I)", "PBE0-D3(BJ)": 2.528}]}]}